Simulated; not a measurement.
{"formula": "CaAg2Ga2", "space_group": "I4/mmm", "property": "relaxed structure and formation energy", "method": {"name": "r²SCAN", "program": "dft", "known_error": "On alloys and other crystals with few anions or none in our tests, it missed measured formation enthalpies by 0.05 eV per atom and volumes by 1.5% on average. Its competing phases and elements may have used any of our builds. Put on one zero, their energies agreed within 0.13 meV per atom in nine of ten, but about one magnetic run in fifty ended in another state."}, "notes": ["A learned potential took the relaxation's first steps, and DFT finished it. No distortion of lower symmetry was looked for, except any that an order of spins or orbitals brings, so the crystal may be unstable against one.", "The hull is built from a list of measured and predicted phases of these elements, in the same method. Most of those were relaxed by a learned potential and then loosely by DFT, which in a few left the potential's cell as it was.", "In our tests the cohesive energies of 22 transition metals missed by 0.4 eV per atom on average, and a compound carries its elements' errors in proportion.", "The states at the Fermi level are averaged over about 0.1 eV.", "The formation energy is relative to fcc Ca, fcc Ag and α-Ga.", "Our list of phases has no other structure of this formula, so none was compared."], "values": {"formation_energy_eV_per_atom": -0.312, "energy_above_hull_meV_per_atom": 49, "cohesive_energy_eV_per_atom": 3.01, "band_gap_eV": 0.0, "states_at_fermi_level_per_eV_per_atom": 0.48, "unenhanced_sommerfeld_coefficient_mJ_per_K2_per_mol_of_atoms": 1.13, "density_g_per_cm3": 6.41, "volume_Å3_per_atom": 20.47, "magnetic_order": "none", "dimensions_of_bonding": 3, "is_polar": false, "nearest_neighbours_Å": {"Ga–Ga": 2.47, "Ag–Ga": 2.62, "Ca–Ga": 3.34}, "neighbours": {"Ca": "8 Ga at 3.34 Å and 8 Ag at 3.45 Å", "Ag": "4 Ga at 2.62 Å, 4 Ag at 3.10 Å and 4 Ca at 3.45 Å [distorted cuboctahedron]", "Ga": "1 Ga at 2.47 Å, 4 Ag at 2.62 Å and 4 Ca at 3.34 Å"}, "lowest_mixture_of_other_formulas": [{"formula": "CaGa2", "space_group": "P6_3/mmc", "share_of_atoms": 0.6, "formation_energy_eV_per_atom": -0.601, "structure_is_from": "the Materials Project"}, {"formula": "Ag", "share_of_atoms": 0.4}], "energy_above_that_mixture_meV_per_atom": 49}, "structure": {"cell": {"a": 4.388, "c": 10.631}, "sites": [["Ca", "2a", 0, 0, 0], ["Ag", "4d", 0, 0.5, 0.25], ["Ga", "4e", 0, 0, 0.3839]], "relaxed_in": "r²SCAN", "before_relaxation": {"source": "a calculated one from the Open Quantum Materials Database", "space_group": "I4/mmm", "cell": {"a": 4.393, "c": 10.898}, "sites": [["Ca", "2a", 0, 0, 0], ["Ag", "4d", 0, 0.5, 0.25], ["Ga", "4e", 0, 0, 0.3856]]}}, "notes_on_the_results": {"notes": ["No lower state came from starting with parallel spins."]}, "run_times": {"relaxation_and_ground_state": ["The learned potential PET-MAD, first guess at the structure, which DFT may not use (5 atoms): 10 s on 4 vCPUs (AMD EPYC).", "r²SCAN single point, 5 runs (5 atoms): from 7 s (128 k-points, spin-polarised) to 11 s (864 k-points) on 4 vCPUs (AMD EPYC), summing to 45 s.", "r²SCAN relaxation, 2 runs (5 atoms, 5 steps): 12 s (400 k-points) and 17 s (864 k-points) on 4 vCPUs (AMD EPYC).", "r²SCAN single point with band energies (5 atoms, 512 k-points, bands at 199 k-points): 17 s on 4 vCPUs (AMD EPYC).", "Together these used 6.7 vCPU-minutes."]}}